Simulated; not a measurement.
{"formula": "BiMg2CrO6", "space_group": "Cmcm", "property": "phonon spectrum", "method": {"name": "harmonic phonons by finite displacements in r²SCAN+U", "program": "Our DFT code for the forces and phonopy 4.13 for the dynamical matrices, with our own scripts for the force constants, their interpolation and the sums", "known_error": "In our tests of r²SCAN, 11 of 136 crystals with a measured structure had an imaginary mode, and in 7 crystals whose lowest mode was at 20i to 73i cm⁻¹, VASP's lay within 9 cm⁻¹ of it. Those tests had phonopy's usual interpolation, and not this one, which hasn't been tested against measurement. It's least sure for the softest sound waves, which it can make too stiff or too soft, above all in layers, chains or molecules."}, "notes": ["The force constants are from frozen waves at 6 distinct wavevectors, on a superlattice that is at least 10 Å across.", "The k-mesh stands for a supercell 40 Å across, and not the 48 or more that we aim at in a metal, to keep within our limits on one calculation's memory and time. The softest waves were calculated again with more k-points.", "Its magnetic state has less symmetry than its space group, as has any distortion that comes with it, which can split modes, and where it makes two kinds of one named point, the softer is listed.", "The zone's boundary is listed only where a wave doubles the cell.", "A negative frequency is an imaginary one.", "Wavevectors q are in the reciprocal axes of the conventional cell. After ≡ comes the shortest equivalent one.", "The vibrations are calculated without spin–orbit coupling, which can shift them with such heavy atoms.", "The remaining notes are on the crystal's structure and ground state.", "r²SCAN+U can choose the wrong magnetic order, or give one to a crystal that really has none."], "caution": "Some of these results are doubtful; see the notes after them.", "values": {"has_imaginary_modes": true, "most_imaginary_frequency_cm-1": -46, "most_imaginary_at": "q = (1, 0, 0) ≡ (0, 1, 0)", "highest_frequency_cm-1": 972, "optical_frequencies_at_gamma_cm-1": [25, 45, 50, 85, 89, 89, 100, 109, 114, 140, 145, 146, 168, 169, 185, 205, 237, 240, 278, 286, 292, 293, 299, 302, 316, 328, 333, 352, 354, 366, 377, 379, 384, 384, 389, 398, 416, 417, 424, 428, 438, 445, 476, 480, 494, 498, 550, 554, 596, 712, 757, 836, 837, 875, 879, 939, 942], "frequencies_at_zone_boundary_cm-1": {"q = (1, 0, 0) ≡ (0, 1, 0)": [-46, 34, 37, 59, 64, 70, 72, 83, 93, 116, 138, 138, 139, 144, 155, 158, 158, 164, 193, 225, 233, 256, 275, 290, 294, 299, 333, 335, 335, 340, 355, 372, 372, 374, 380, 386, 388, 388, 410, 415, 427, 429, 429, 432, 432, 447, 481, 499, 526, 551, 566, 596, 712, 757, 831, 833, 835, 883, 923, 972], "q = (0, 0, 1/2)": [-12, -12, 61, 61, 63, 63, 113, 113, 129, 129, 137, 137, 151, 151, 169, 169, 226, 226, 245, 245, 262, 262, 277, 277, 280, 280, 308, 308, 354, 354, 371, 371, 385, 385, 391, 391, 396, 396, 410, 410, 440, 440, 453, 453, 462, 462, 489, 489, 519, 519, 557, 557, 798, 798, 853, 853, 855, 855, 927, 927], "q = (1/2, 1/2, 1/2)": [23, 23, 61, 61, 71, 71, 104, 104, 123, 123, 142, 142, 146, 146, 167, 167, 246, 246, 246, 246, 261, 261, 267, 267, 298, 298, 319, 319, 355, 355, 359, 359, 369, 369, 394, 394, 401, 401, 416, 416, 426, 426, 453, 453, 464, 464, 496, 496, 521, 521, 548, 548, 796, 796, 824, 824, 886, 886, 926, 926], "q = (1/2, 1/2, 0)": [25, 29, 40, 46, 71, 75, 79, 86, 89, 120, 125, 129, 137, 143, 143, 145, 171, 186, 203, 212, 261, 263, 291, 295, 300, 300, 306, 311, 328, 354, 354, 362, 369, 375, 377, 385, 390, 393, 394, 400, 410, 414, 429, 431, 458, 484, 494, 509, 510, 551, 554, 596, 712, 757, 830, 830, 873, 883, 938, 940], "q = (1, 0, 1/2) ≡ (0, 1, 1/2)": [40, 40, 59, 59, 61, 61, 120, 120, 129, 129, 132, 132, 140, 140, 143, 143, 235, 235, 249, 249, 268, 268, 293, 293, 296, 296, 334, 334, 335, 335, 357, 357, 386, 386, 393, 393, 399, 399, 399, 399, 440, 440, 455, 455, 466, 466, 487, 487, 517, 517, 554, 554, 794, 794, 840, 840, 856, 856, 936, 936]}, "dispersion_cm-1": {"(ζ, 0, 0)": {"ζ = 0": [0, 0, 0, 25, 45, 50, 85, 89, 89, 100, 109, 114, 140, 145, 146, 168, 169, 185, 205, 237, 240, 278, 286, 292, 293, 299, 302, 316, 328, 333, 352, 354, 366, 377, 379, 384, 384, 389, 398, 416, 417, 424, 428, 438, 445, 476, 480, 494, 498, 550, 554, 596, 712, 757, 836, 837, 875, 879, 939, 942], "ζ = 1/2*": [-4, 34, 36, 49, 62, 74, 79, 90, 90, 106, 121, 136, 141, 141, 154, 157, 160, 193, 196, 214, 256, 270, 281, 290, 297, 304, 308, 326, 326, 353, 355, 362, 366, 375, 377, 388, 389, 393, 393, 397, 409, 417, 428, 431, 460, 485, 494, 506, 508, 551, 553, 596, 712, 757, 828, 832, 872, 888, 926, 948], "ζ = 1": [-46, 34, 37, 59, 64, 70, 72, 83, 93, 116, 138, 138, 139, 144, 155, 158, 158, 164, 193, 225, 233, 256, 275, 290, 294, 299, 333, 335, 335, 340, 355, 372, 372, 374, 380, 386, 388, 388, 410, 415, 427, 429, 429, 432, 432, 447, 481, 499, 526, 551, 566, 596, 712, 757, 831, 833, 835, 883, 923, 972]}, "(0, ζ, 0)": {"ζ = 0": [0, 0, 0, 25, 45, 50, 85, 89, 89, 100, 109, 114, 140, 145, 146, 168, 169, 185, 205, 237, 240, 278, 286, 292, 293, 299, 302, 316, 328, 333, 352, 354, 366, 377, 379, 384, 384, 389, 398, 416, 417, 424, 428, 438, 445, 476, 480, 494, 498, 550, 554, 596, 712, 757, 836, 837, 875, 879, 939, 942], "ζ = 1/2*": [-39, 24, 32, 55, 62, 64, 77, 78, 91, 102, 124, 128, 148, 149, 152, 156, 164, 168, 190, 232, 244, 271, 286, 288, 289, 299, 317, 326, 331, 334, 354, 369, 369, 376, 378, 385, 386, 389, 403, 415, 419, 427, 428, 435, 441, 461, 480, 499, 511, 550, 561, 596, 712, 757, 833, 835, 853, 882, 932, 958], "ζ = 1": [-46, 34, 37, 59, 64, 70, 72, 83, 93, 116, 138, 138, 139, 144, 155, 158, 158, 164, 193, 225, 233, 256, 275, 290, 294, 299, 333, 335, 335, 340, 355, 372, 372, 374, 380, 386, 388, 388, 410, 415, 427, 429, 429, 432, 432, 447, 481, 499, 526, 551, 566, 596, 712, 757, 831, 833, 835, 883, 923, 972]}, "(0, 0, ζ)": {"ζ = 0": [0, 0, 0, 25, 45, 50, 85, 89, 89, 100, 109, 114, 140, 145, 146, 168, 169, 185, 205, 237, 240, 278, 286, 292, 293, 299, 302, 316, 328, 333, 352, 354, 366, 377, 379, 384, 384, 389, 398, 416, 417, 424, 428, 438, 445, 476, 480, 494, 498, 550, 554, 596, 712, 757, 836, 837, 875, 879, 939, 942], "ζ = 1/4*": [-23, 22, 33, 43, 68, 82, 85, 111, 112, 131, 136, 138, 145, 150, 162, 165, 174, 190, 224, 230, 263, 271, 274, 277, 285, 305, 307, 338, 343, 358, 359, 365, 372, 375, 386, 387, 389, 394, 400, 408, 429, 429, 438, 443, 462, 470, 475, 487, 500, 535, 544, 595, 751, 779, 841, 843, 868, 872, 933, 934], "ζ = 7/24*": [-24, 21, 38, 45, 70, 79, 92, 111, 117, 132, 137, 137, 150, 153, 160, 166, 187, 201, 227, 228, 269, 269, 270, 275, 282, 302, 306, 341, 346, 351, 363, 367, 375, 382, 387, 388, 390, 395, 404, 407, 426, 434, 441, 445, 467, 471, 477, 485, 502, 529, 540, 593, 762, 784, 843, 845, 865, 869, 931, 933], "ζ = 1/2": [-12, -12, 61, 61, 63, 63, 113, 113, 129, 129, 137, 137, 151, 151, 169, 169, 226, 226, 245, 245, 262, 262, 277, 277, 280, 280, 308, 308, 354, 354, 371, 371, 385, 385, 391, 391, 396, 396, 410, 410, 440, 440, 453, 453, 462, 462, 489, 489, 519, 519, 557, 557, 798, 798, 853, 853, 855, 855, 927, 927]}}, "density_of_states": {"bin_width_cm-1": 50, "percent_of_modes": [3, 8, 11, 6, 5, 8, 7, 14, 10, 7, 5, 2, 0, 0, 1, 2, 3, 3, 3, 0], "percent_imaginary": 1.0}, "mean_frequency_cm-1": null, "zero_point_energy_meV_per_atom": null, "vibrational_entropy_J_per_K_mol_atoms": null, "isochoric_heat_capacity_J_per_K_mol_atoms": null}, "structure": {"cell": {"a": 7.923, "b": 12.336, "c": 5.4}, "sites": [["Bi", "4c", 0, 0.0928, 0.25], ["Mg", "8g", 0.1936, 0.4112, 0.25], ["Cr", "4c", 0, 0.6974, 0.25], ["O", "8e", 0.1687, 0, 0], ["O", "8f", 0, 0.3843, 0.0073], ["O", "8g", 0.1695, 0.7781, 0.25]], "relaxed_in": "r²SCAN+U (U = 1 eV on Cr)", "starting_structure": "a calculated one from the Open Quantum Materials Database"}, "ground_state": {"method": "r²SCAN+U", "program": "our DFT code", "energy_above_hull_meV_per_atom": 58, "magnetic_order": "ferromagnetic", "kind_of_order_is_decided_in_this_method": false}, "notes_on_the_results": {"notes": ["For the interpolation, each force constant is shared among its pair's periodic images, with weights that fall as the seventh power of their distance, and the shares are then adjusted to meet Born and Huang's conditions of rotational invariance and zero stress. That leaves the modes at the superlattice's own wavevectors as they were calculated.", "With so small a gap the electrons are smeared by 0.15 eV, as a metal's are, which can put some of them across it.", "The band gap in r²SCAN+U is too small for Born charges, so the LO–TO splitting is left out near Γ, and the top of each band of modes may be too low. So may the highest frequency, and any gap between the bands may be too wide or not be real.", "There are imaginary modes at 2 of the 6 wavevectors that were calculated. The lowest calculated mode is 46i cm⁻¹ at the zone-boundary point q = (1, 0, 0) ≡ (0, 1, 0). It has 64% of its kinetic energy on O, 19% on Bi and 14% on Cr. O moves furthest. So the crystal would distort at 0 K, unless zero-point motion prevents it. Heat can make such a structure stable, which harmonic phonons can't show.", "The sums over the modes don't count as values, since they need every mode to be real. With every imaginary mode, which is 1.0% of all, taken as a real one of the same size, the sums over the zone give a mean frequency of 366 cm⁻¹, a zero-point energy of 68.0 meV per atom, and at 298 K an entropy of 21.5 and a heat capacity of 18.8 J/(K·mol of atoms). The lowest gap in the spectrum runs from 596 to 712 cm⁻¹.", "The forces are those of its calculated ferromagnetic order at 0 K.", "The dispersion's lines are in the reciprocal axes of the conventional cell, and run from Γ up to the wave that doubles the primitive cell. A point with * is interpolated, which is least sure for the lowest branches, and can make a real mode imaginary, or an imaginary one real. Without the LO–TO splitting, its longitudinal modes may be too low at ζ = 0, and any interpolated point is less sure.", "The remaining notes are on the crystal's structure and ground state.", "The magnetic order is undecided, since the lowest states are too close to rank with confidence.", "The gap depends on the order: in r²SCAN+U and on the same k-points, another state, with opposed spins and no net moment, has a gap that is 0.13 eV wider.", "In our tests on oxides of tetravalent or pentavalent Cr, so narrow a gap in r²SCAN with a U was typically a quarter of HSE06's. So it may be several times too narrow, though the only one that we could set against measurement was too wide."]}, "run_times": {"this_property": ["Our DFT code, r²SCAN+U single point, 175 runs (spin-polarised): from 35 s (20 atoms, 192 k-points) to 8.2 min (40 atoms, 256 k-points) on 16 vCPUs, summing to 8.7 h.", "phonopy, phonon spectrum and thermal properties from given force constants (20 atoms): 2 s on 4 vCPUs (AMD EPYC).", "phonopy, phonon spectrum and thermal properties from given force constants (20 atoms): 5 s on 1 vCPU (Intel Xeon).", "phonopy, phonon density of states from given force constants (20 atoms): 1 s on 1 vCPU (Intel Xeon).", "phonopy, phonon dispersion from given force constants (20 atoms): 1 s on 1 vCPU (Intel Xeon).", "Together these used 140 vCPU-hours."]}}